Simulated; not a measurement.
{"formula": "MgZn7Se8", "space_group": "F-43m", "property": "a dopant's or impurity's charge states, levels and formation energy", "of": {"defect": "Br on Se's site", "site": ["Se", "16e", 0.128, 0.128, 0.128]}, "series": ["Guests on Se's site in MgZn7Se8 (F-43m)", "Br on Se's site in different crystals"], "results": {"r²SCAN": {"method": {"name": "r²SCAN supercell at one k-point, searched from several starting structures in PBEsol, corrected for its size, and set against HSE06's band edges, with the energies of the states that are stable or nearly so from a larger supercell of 128 atoms", "program": "VASP 6.6.1 for the supercells and the alignment of the band edges, and our DFT code for the host's permittivities, gap in HSE06 and competing phases, with our own scripts for the search, the relaxations and the size correction", "known_error": "As it's run here, 16 levels of single donors were 0.12 eV from measured ones on average, or 39% of their mean depth. It gave no value for 4 more, which may be the harder ones. The tests of the method as it's run here weren't blind: the calculation, and our rules for which values count, were refined after results on those cases had been seen, though nothing was fitted to them. With earlier builds and no larger supercell, a blind test missed our pass mark on 20 donors, whose depths were 0.15 eV from measured ones on average (75% of the mean depth). Formation energies were checked only for 8 interstitial 3d metals in Si, and were 0.43 eV (16%) from measured ones on average, and mostly too low.", "formation_energies": "They are VASP's, all raised by 0.02 eV, which is our DFT code's difference from it on single points at a charge of +1, each with its own elements. That is because VASP's PAW files here are lighter."}, "values": {"host_band_gap_in_HSE06_eV": 2.5, "stable_charges": [1, 0], "transition_levels": [{"charges": "+1/0", "rests_on": "a hydrogen-like model with r²SCAN's band mass", "above_valence_band_eV": 2.47, "below_conduction_band_eV": 0.02, "kind": "shallow donor"}], "formation_energy_with_fermi_level_at_valence_band_top_eV": {"+1": -0.85, "0": 1.63}, "formation_energy_with_fermi_level_in_mid_gap_eV": 0.4, "growth_for_these_energies": {"favours_the_defect": "most", "chemical_potentials_from_elements_at_0_K_eV": {"Br": -1.95, "Se": -1.7}, "in_equilibrium_with": ["the phases into which the crystal would decompose, in its place", "elemental Zn", "solid ZnSe from the Materials Project", "solid MgSe from the Materials Project", "solid MgBr₂ from the Materials Project"]}}, "bader_charges": {"method": "Bader's partition of r²SCAN's density in our DFT code, on VASP's structures and spins, in units of e. They are usually much smaller than formal charges.", "by_the_cell's_charge": {"+1": {"guest": -0.69, "atom_that_it_replaces": -1.04, "nearest_neighbours": [{"element": "Mg", "count": 1, "mean_charge": 1.65, "in_the_perfect_crystal": 1.64}, {"element": "Zn", "count": 3, "mean_charge": 0.86, "in_the_perfect_crystal": 0.84}]}}}, "second_code": {"method": "Our DFT code repeated the stable states in r²SCAN as single points on VASP's structures and spins, with its own PAW files and its own energies of the elements. It then searched each for a lower electronic state, with the spin free and the atoms held. The structures, the band edges, any change in a larger supercell and any hydrogen-like estimate are taken from the first calculation, so those aren't checked.", "formation_energy_from_the_elements_in_mid_gap": {"VASP_eV": 0.14, "dft_eV": 0.15, "difference_as_percent": 11.8}, "search_by_charge": {"+1": "It found no state more than 0.05 eV lower."}}}, "HSE06": {"method": {"name": "HSE06 supercell at one k-point, with the atoms relaxed from where r²SCAN left them after a search in PBEsol, and corrected for its size, with r²SCAN's changes of energy in a larger supercell of 128 atoms", "program": "Our DFT code, after the semilocal runs in VASP 6.6.1, with our own scripts for the search, the relaxations and the size correction", "known_error": "As it's run here, 19 levels of single donors were 0.10 eV from measured ones on average, or 32% of their mean depth. It gave no value for 1 more, which may be the harder ones. The tests of the method as it's run here weren't blind: the calculation, and our rules for which values count, were refined after results on those cases had been seen, though nothing was fitted to them. With an earlier build of VASP, no larger supercell and the atoms held, a blind test missed our pass mark on 20 donors, whose depths were 0.13 eV from measured ones on average (59% of the mean depth)."}, "values": {"host_band_gap_eV": 2.5, "stable_charges": [1, 0], "transition_levels": [{"charges": "+1/0", "rests_on": "a hydrogen-like model with r²SCAN's band mass", "above_valence_band_eV": 2.47, "below_conduction_band_eV": 0.02, "kind": "shallow donor"}]}}, "DD-RSH-CAM": {"method": {"name": "DD-RSH-CAM supercell at one k-point, with the atoms relaxed from where r²SCAN left them after a search in PBEsol, and corrected for its size, with r²SCAN's changes of energy in a larger supercell of 128 atoms", "program": "Our DFT code, after the semilocal runs in VASP 6.6.1, with our own scripts for the search, the relaxations and the size correction", "known_error": "As it's run here, 20 levels of single donors were 0.15 eV from measured ones on average, or 50% of their mean depth, and mostly too deep. The tests of the method as it's run here weren't blind: the calculation, and our rules for which values count, were refined after results on those cases had been seen, though nothing was fitted to them. With an earlier build of VASP, no larger supercell and the atoms held, a blind test missed our pass mark on 17 donors, whose depths were 0.19 eV from measured ones on average (79% of the mean depth)."}, "values": {"host_band_gap_eV": 3.2, "stable_charges": [1, 0], "transition_levels": [{"charges": "+1/0", "rests_on": "a hydrogen-like model with r²SCAN's band mass", "above_valence_band_eV": 3.18, "below_conduction_band_eV": 0.02, "kind": "shallow donor"}]}}}, "agreement": "The functionals r²SCAN, HSE06 and DD-RSH-CAM agree that this defect can turn positive (a donor level), and that it is stable at a charge of +1 and 0. A level counts here however deep it is, and needn't dope the crystal. The one level that can be compared is (+1/0): r²SCAN, HSE06 and DD-RSH-CAM make it shallow by the same hydrogen-like model, and differ by under 1% of the gap. These results aren't independent: the hybrids start from r²SCAN's structures and spins, or from each other's, and try no other charge, and r²SCAN takes HSE06's band edges.", "formation_energy_from_the_elements_in_mid_gap": {"about": "The guest comes from its element at 0 K, and any atom that it replaces returns to its own, so no compound limits their chemical potentials. The Fermi level is in the middle of HSE06's gap, and each method has its own lowest charge there. The elements have r²SCAN's structures and magnetic orders in each method, but for weak moments and moves worth under 0.05 eV, and any change that r²SCAN found in a larger supercell is added in each. Unless it's noted otherwise, the r²SCAN and rev-vdW-DF2 values are VASP's, shifted by our DFT code's difference from it on single points in r²SCAN. The HSE06 value comes from the same code and supercells as its levels, with no dispersion forces. The rev-vdW-DF2 value comes from single points in VASP on r²SCAN's structures and spins, at each charge within 0.5 eV of the lowest in r²SCAN. HSE06's and rev-vdW-DF2's formation energies haven't been checked against measurements.", "r²SCAN": {"program": "VASP, shifted towards our DFT code", "charge": 1, "energy_eV": 0.15}, "HSE06": {"program": "our DFT code", "charge": 1, "energy_eV": 0.14, "by_charge_with_fermi_level_at_valence_band_top_eV": {"+1": -1.11}}, "rev-vdW-DF2": {"program": "VASP, shifted towards our DFT code", "charge": 1, "energy_eV": 0.16}, "agreement": {"on_the_sign": "they agree", "spread_eV": 0.02, "spread_as_percent_of_the_mean_size": 13}}, "explaining_quantities": {"about": "These are for the first supercell, and the charges that came out stable, except those whose energy is only an estimate. Each functional relaxes from the last one's structure, and stops once it's predicted to gain under 8 meV more (16 in r²SCAN, after its first step), so distances may be a few hundredths of an Å off its own minimum, or still the last one's. One k-point can split bonds that should be equal, by as much as 6% for a soft centre in a narrow gap, and so a splitting of that size doesn't show a real distortion. A guest's move off its site may be false too. Orbitals are Kohn–Sham ones at the supercell's one k-point, which misses the band edges, and count from that functional's own valence-band top with no correction for the cell's charge, so they aren't transition levels. The nearest atoms needn't all be bonded.", "host_band_edges_on_r²SCAN's_structure_with_the_mean_potentials_aligned": {"r²SCAN": {"valence_band_top_eV": 0.0, "conduction_band_bottom_eV": 1.95}, "HSE06": {"valence_band_top_eV": -0.34, "conduction_band_bottom_eV": 2.16}}, "host_static_permittivity_in_r²SCAN_principal_values": [9.2, 9.2, 9.2], "r²SCAN": {"moments_and_shares": "within VASP's atomic spheres", "nearest_atoms_of_the_replaced_atom_Å": {"Zn": [2.45, 2.45, 2.45], "Mg": [2.52]}, "by_charge": {"+1": {"nearest_atoms_Å": {"Mg": [2.61], "Zn": [2.7, 2.74, 2.75]}, "guest_off_its_site_Å": 0.02, "largest_move_of_a_host_atom_Å": 0.29, "the_cell's_moment_μB": 0, "highest_filled_orbital": {"eV": -0.18, "percent_on_the_guest": 0}, "lowest_empty_orbital": {"eV": 2.71, "percent_on_the_guest": 1}}}}, "HSE06": {"moments_and_shares": "Hirshfeld's and Voronoi's, in our DFT code", "nearest_atoms_of_the_replaced_atom_Å": {"Zn": [2.45, 2.45, 2.45], "Mg": [2.52]}, "by_charge": {"+1": {"nearest_atoms_Å": {"Mg": [2.59], "Zn": [2.7, 2.73, 2.74]}, "guest_off_its_site_Å": 0.02, "largest_move_of_a_host_atom_Å": 0.28, "the_cell's_moment_μB": 0, "highest_filled_orbital": {"eV": -0.21, "percent_on_the_guest": 0}, "lowest_empty_orbital": {"eV": 3.26, "percent_on_the_guest": 1}}}}, "DD-RSH-CAM": {"moments_and_shares": "Hirshfeld's and Voronoi's, in our DFT code", "nearest_atoms_of_the_replaced_atom_Å": {"Zn": [2.45, 2.46, 2.46], "Mg": [2.51]}, "by_charge": {"+1": {"nearest_atoms_Å": {"Mg": [2.57], "Zn": [2.68, 2.71, 2.72]}, "guest_off_its_site_Å": 0.02, "largest_move_of_a_host_atom_Å": 0.26, "the_cell's_moment_μB": 0, "highest_filled_orbital": {"eV": -0.22, "percent_on_the_guest": 0}, "lowest_empty_orbital": {"eV": 3.96, "percent_on_the_guest": 2}}}}}, "structure": {"host": {"relaxed_in": "r²SCAN", "relaxed_by": "our DFT code", "cell": {"a": 11.404}, "sites": [["Mg", "4a", 0, 0, 0], ["Zn", "4b", 0.5, 0.5, 0.5], ["Zn", "24g", 0.0001, 0.25, 0.25], ["Se", "16e", 0.128, 0.128, 0.128], ["Se", "16e", 0.6251, 0.6251, 0.6251]], "starting_structure": "an ordered model of a disordered alloy, made by putting other elements into a structure from the Materials Project or the Crystallography Open Database and relaxing it with the learned potential PET-OMat"}, "defect_in_r²SCAN": {"supercell_vectors_Å": [[0.0, 11.404, 0.0], [-11.404, 0.0, 0.0], [0.0, 0.0, 11.404]], "the_16_nearest_atoms_from_the_guest_by_charge_Å": {"+1": [["Mg", -1.51, -1.5, -1.5], ["Zn", 1.52, 1.52, -1.64], ["Zn", 1.53, -1.66, 1.54], ["Zn", -1.66, 1.54, 1.55], ["Se", 2.77, 2.77, 0.0], ["Se", 2.76, 0.0, 2.77], ["Se", 0.0, 2.77, 2.78], ["Se", 2.82, -0.06, -2.91], ["Se", -0.07, 2.83, -2.91], ["Se", 2.82, -2.92, -0.06], ["Se", -2.92, 2.83, -0.06], ["Se", -0.07, -2.92, 2.84], ["Se", -2.93, -0.07, 2.83], ["Se", 0.0, -2.92, -2.92], ["Se", -2.93, 0.0, -2.92], ["Se", -2.92, -2.92, 0.01]]}}}, "notes": {"on all the methods": ["Charges from +1 to −1 were calculated, in a supercell of 64 atoms whose images lie 11.4 Å apart. There, at one mean-value k-point, away from Γ, VASP relaxed 28 defect structures with PBEsol, and then, with r²SCAN, the best at each charge that the defect held. A relaxation stops, often at its first step in the second functional, once it is predicted to gain under 4 meV more in the first or 8 meV in the second (16 after its first step), and that gain is counted. One that runs out of steps may have up to 50 meV left. The size correction (after Kumagai and Oba) uses a static permittivity of 9.2. Of the structures in PBEsol, 4 began from random distortions on the reported site, at a charge of +1. Where PBEsol left other forms near the best there, the lowest few were relaxed in r²SCAN too. Last, two in PBEsol began from the best structure of a nearby charge. That stage found no clearly lower state that is counted. Since the first supercell's size can decide between close structures, one more of them, at a charge of +1, was relaxed in r²SCAN in a larger one too. No clearly lower state came of that. Each of two sites of Se had its own search through the charges. The numbers here are for the site Se1, on which the defect costs least in r²SCAN, to within 0.05 eV, at a charge of +1.", "At a charge of −1 the extra electrons spread widely from each of the search's usual starting structures that settled in PBEsol, whose conduction band lies too low. So four distorted starting structures were relaxed again at a k-point where that band lies 0.82 eV higher. The lowest structure that kept those electrons localised was relaxed in r²SCAN at the usual k-point, and kept them there too.", "The levels on the other site are only for information, and are from r²SCAN's energies in the first supercell, counted from HSE06's valence-band top. On Se2 it costs 0.08 eV more in mid-gap, and has (+1/0) shallow, about 0.023 eV from the conduction-band bottom by a hydrogen-like model.", "Only the nearest neighbours are listed, so longer bonds may be left out.", "An element's sites are numbered in the order in which the structure lists them.", "Every value leaves out spin–orbit coupling, which in r²SCAN narrows the host's gap by 0.12 eV (6%).", "The host was relaxed with its symmetry kept. On a coarser k-mesh that both codes took, VASP's gap with the supercell's PAW files differs from our DFT code's in HSE06 by −0.019 eV (−0.7%), and in DD-RSH-CAM by −0.023 eV (−0.7%).", "DD-RSH-CAM's share of exact exchange comes from the electronic permittivity in r²SCAN, and wasn't made self-consistent. Fitted to the screening in the random-phase approximation on r²SCAN's bands, its inverse range is 1.22 Å⁻¹.", "The search can still miss a lower structure. In 91 settled defects of a random sample, twelve further random starting structures at each charge that they held lowered the least energy at some Fermi level by over 0.1 eV in 11, in r²SCAN's first supercell. The median of those falls was 0.4 eV (17% of the gap), and the largest 1.9 eV. Counting unstable charges too, 27 of 424 states fell by over 0.1 eV. This record's values include no such further random structures.", "To scale any error here, 0.1 eV is 4% of this crystal's gap in HSE06. The tests and other runs of ours that the methods' notes cite mostly used earlier builds of the programs."], "on r²SCAN": ["Aligned by the mean electrostatic potential, HSE06's valence-band top lies 0.34 eV below r²SCAN's, and its conduction-band bottom 0.20 eV above r²SCAN's, whose gap is 1.95 eV with the supercell's settings. Unless it is said below, a deep level stays put while those edges move, so its depth changes by that edge's shift.", "With r²SCAN, VASP also relaxed the states that are stable or nearly so in a larger supercell, of 128 atoms whose images lie 16.1 Å apart, and corrected them likewise. That changed their energies by +0.02 eV at +1. The results include those changes, while the structures are the first cell's. Any other charge takes the change of the nearest one that was repeated. Counting from the valence-band top, the first cell alone gave (+1/0) shallow, about 0.023 eV from the conduction-band bottom by a hydrogen-like model.", "The level (+1/0) is shallow: no deeper state of its electron was found by a search that began in PBEsol, and a hydrogen-like model with a calculated band mass of 0.14 free-electron masses binds it by roughly 0.023 eV.", "At a charge of +1, it has 1 Mg at 2.61 Å and 3 Zn at 2.70 to 2.75 Å, where Se had 3 Zn at 2.45 Å and 1 Mg at 2.53 Å.", "These energies put the crystal 8 meV per atom above its competing phases of other formulas, which is within the functional's error, so it is taken as level with them, which narrows the chemical potentials' range or fixes them.", "With the Fermi level at the valence-band top, the formation energy is 5.08 eV at a charge of −1. By these runs that charge is never stable, and in a larger cell the defect may not keep it.", "Br₂ is taken as no richer than at 1000 K and 1 bar, and all else is at 0 K. With the Fermi level less than 0.85 eV above the valence-band top its energy is below zero, so it would form until it had pushed the Fermi level back.", "HSE06 often makes so wide a gap too narrow, by a few tenths of an eV or, in the widest, by over 2 eV, so levels may lie further from one edge or both than is given, and one just inside the true gap may be missed. The edges' error also passes into the formation energies of charged states, and of those with a shallow or localised carrier.", "The chemical potentials rest on energies at 0 K in r²SCAN, by our DFT code, of the elements, the host and any competing phases, each relaxed within its symmetry and searched for lower magnetic states in small cells. Those phases were picked from lists of known and predicted crystals by earlier calculations and learned potentials' estimates, so one may have been missed. Unmeasured cells that seem to be only the host with a little of the guest weren't counted."], "on HSE06": ["Our DFT code then relaxed the perfect cell and three of the defect's structures in HSE06, on the same lattice. The perfect cell's atoms hardly moved. The valence-band top and the gap of 2.50 eV are HSE06's by our DFT code for the crystal's own cell, whose atoms were relaxed likewise, but on a k-mesh and with its symmetry kept. That hardly changed the gap.", "At each structure's end our DFT code searched for a lower electronic state, with the net spin free. The atoms were held in that search, so it can miss a state that is lower only once they have moved. For the states that count it found none more than 0.03 eV lower.", "With r²SCAN, VASP also relaxed the states that are stable or nearly so in a larger supercell, of 128 atoms whose images lie 16.1 Å apart, and corrected them likewise. That changed their energies by +0.02 eV at +1. HSE06 wasn't run in that cell, and its energies at those charges are given the same changes. Any other charge takes the change of the nearest one that was repeated.", "As the Fermi level rises through the gap, the defect's charge goes from +1 to 0. (+1/0) is shallow: no deeper state of its electron was found, and a hydrogen-like model with a calculated band mass of 0.14 free-electron masses binds it by roughly 0.023 eV. No negative state was found to be stable in the gap.", "Counting from the valence-band top, the study from r²SCAN's energies, in the same gap, has (+1/0) shallow, about 0.023 eV from the conduction-band bottom by a hydrogen-like model.", "At a charge of +1, it has 1 Mg at 2.59 Å and 3 Zn at 2.70 to 2.74 Å, where Se had 3 Zn at 2.45 Å and 1 Mg at 2.53 Å.", "In HSE06 some of the charge is in a band at a charge of 0, so that state is left out.", "The defect's own relaxation in HSE06 gained 0.01 eV at +1 and 0.02 eV at −1.", "These further numbers aren't settled. A state at a charge of 0 isn't counted, since some of the charge is in a band. If it is counted, then by HSE06's own states, at +1, 0 and −1, (+1/0) lies 0.55 eV inside the conduction band. The energy of so spread an electron depends on the cell. At its one k-point, the perfect crystal's lowest empty level lies 0.86 eV above the conduction-band bottom, and the electron gains up to 0.09 eV by exchange with itself.", "A shallow level's depth isn't the hybrid's own, since the model takes the mass and permittivity that the study in r²SCAN used. HSE06 often makes so wide a gap too narrow, by a few tenths of an eV or, in the widest, by over 2 eV, so levels may lie further from one edge or both than is given, and one just inside the true gap may be missed."], "on DD-RSH-CAM": ["Our DFT code then relaxed the perfect cell and three of the defect's structures in DD-RSH-CAM, on the same lattice. The perfect cell's atoms moved by up to 0.01 Å, which gained 0.02 eV, and the defect's structures were given the same moves beforehand. The valence-band top and the gap of 3.20 eV are DD-RSH-CAM's by our DFT code for the crystal's own cell, whose atoms were relaxed likewise, but on a k-mesh and with its symmetry kept. That hardly changed the gap. DD-RSH-CAM's share of exact exchange falls from 100% at short range to 16% at long range, which is the inverse of the crystal's electronic permittivity, and is half way between at 0.4 Å.", "At each structure's end our DFT code searched for a lower electronic state, with the net spin free. The atoms were held in that search, so it can miss a state that is lower only once they have moved. For the states that count it found none more than 0.03 eV lower.", "With r²SCAN, VASP also relaxed the states that are stable or nearly so in a larger supercell, of 128 atoms whose images lie 16.1 Å apart, and corrected them likewise. That changed their energies by +0.02 eV at +1. DD-RSH-CAM wasn't run in that cell, and its energies at those charges are given the same changes. Any other charge takes the change of the nearest one that was repeated.", "As the Fermi level rises through the gap, the defect's charge goes from +1 to 0. (+1/0) is shallow: no deeper state of its electron was found, and a hydrogen-like model with a calculated band mass of 0.14 free-electron masses binds it by roughly 0.023 eV. No negative state was found to be stable in the gap (though the crossing (+1/−1) lies only 0.30 eV inside the conduction band).", "Counting from the valence-band top, the study from r²SCAN's energies, in HSE06's gap of 2.5 eV, has (+1/0) shallow, about 0.023 eV from the conduction-band bottom by a hydrogen-like model.", "At a charge of +1, it has 1 Mg at 2.57 Å and 3 Zn at 2.68 to 2.72 Å, where Se had 3 Zn at 2.46 Å and 1 Mg at 2.52 Å.", "At a charge of −1 it can rearrange, but the best such structure that was found misses being stable by 0.62 eV where it comes nearest: it has 3 Zn at 2.50 to 2.97 Å and 1 Mg at 2.68 Å, where Se had 3 Zn at 2.46 Å and 1 Mg at 2.52 Å, and lies 0.5 Å off the site, and one Zn atom has moved 1.4 Å off its site.", "In DD-RSH-CAM some of the charge is in a band at a charge of 0, so that state is left out.", "The defect's own relaxation in DD-RSH-CAM gained 0.01 eV at +1 and 0.04 eV at −1.", "These further numbers aren't settled. A state at a charge of 0 isn't counted, since some of the charge is in a band. If it is counted, then by DD-RSH-CAM's own states, at +1, 0 and −1, (+1/0) lies 0.36 eV inside the conduction band. The energy of so spread an electron depends on the cell. At its one k-point, the perfect crystal's lowest empty level lies 0.85 eV above the conduction-band bottom, and the electron gains up to 0.26 eV by exchange with itself.", "A shallow level's depth isn't the hybrid's own, since the model takes the mass and permittivity that the study in r²SCAN used."]}, "run_times": ["HSE06 single point, with a search for lower states, in our DFT code (64 atoms): 235 s on 8 vCPUs (AMD EPYC).", "HSE06 relaxation, with a search for lower states, in our DFT code, 4 runs (64 atoms): 91 to 551 s each on 8 vCPUs (AMD EPYC, Intel Xeon).", "HSE06 band edges of the host in our DFT code (16 atoms): 20 s on 16 vCPUs (AMD EPYC).", "HSE06 relaxation of the host's own cell in our DFT code (16 atoms): 105 s on 8 vCPUs (Intel Xeon).", "HSE06 band edges of the host in our DFT code (16 atoms): 64 s on 8 vCPUs (AMD EPYC).", "DD-RSH-CAM single point, with a search for lower states, in our DFT code (64 atoms): 280 s on 8 vCPUs (AMD EPYC).", "DD-RSH-CAM relaxation, with a search for lower states, in our DFT code, 4 runs (64 atoms): 210 to 1,034 s each on 8 vCPUs (AMD EPYC, Intel Xeon).", "DD-RSH-CAM band edges of the host in our DFT code (16 atoms): 48 s on 16 vCPUs (AMD EPYC).", "DD-RSH-CAM relaxation of the host's own cell in our DFT code (16 atoms): 224 s on 8 vCPUs (Intel Xeon).", "DD-RSH-CAM band edges of the host in our DFT code (16 atoms): 260 s on 8 vCPUs (Intel Xeon).", "HSE06 single point of a reference in our DFT code, 2 runs (3 to 4 atoms): 9 to 17 s each on 8 vCPUs (AMD EPYC).", "r²SCAN single point, with a search for lower states, in our DFT code, 2 runs (64 atoms): 57 to 175 s each on 8 vCPUs (AMD EPYC, Intel Xeon).", "r²SCAN single point of a reference in our DFT code, 2 runs (3 to 4 atoms): 3 to 6 s each on 8 vCPUs (AMD EPYC, Intel Xeon)."]}